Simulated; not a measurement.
{"formula": "RbSrCl3", "space_group": "Pm-3m", "property": "relaxed structure and formation energy", "method": {"name": "r²SCAN+rVV10", "program": "dft", "known_error": "On compounds with a large volume per atom in our tests, it missed measured formation enthalpies by 0.06 eV per atom and volumes by 1.7% on average. Its competing phases and elements may have used any of our builds. Put on one zero, their energies agreed within 0.13 meV per atom in nine of ten, but about one magnetic run in fifty ended in another state."}, "notes": ["A learned potential took the relaxation's first steps, and DFT finished it. No distortion of lower symmetry was looked for, except any that an order of spins or orbitals brings, so the crystal may be unstable against one.", "The hull is built from a list of measured and predicted phases of these elements, in the same method. Most of those were relaxed by a learned potential and then loosely by DFT, which in a few left the potential's cell as it was.", "The formation energy is relative to bcc Rb, fcc Sr (ferromagnetic in r²SCAN+rVV10, unlike the real metal; the moments lower that metal by about 8 meV per Sr atom) and Cl₂ molecules.", "The gap of a halide in r²SCAN+rVV10 is typically 25 to 35% too narrow, by our tests."], "values": {"formation_energy_eV_per_atom": -2.597, "energy_above_hull_meV_per_atom": 96, "cohesive_energy_eV_per_atom": 3.94, "band_gap_eV": 5.3, "gap_is_direct": false, "least_direct_gap_eV": 5.51, "density_g_per_cm3": 2.63, "volume_Å3_per_atom": 35.23, "magnetic_order": "none", "dimensions_of_bonding": 3, "is_polar": false, "nearest_neighbours_Å": {"Sr–Cl": 2.8, "Rb–Cl": 3.96}, "neighbours": {"Rb": "12 Cl at 3.96 Å [RbCl₁₂ cuboctahedron]", "Sr": "6 Cl at 2.80 Å [SrCl₆ octahedron]", "Cl": "2 Sr at 2.80 Å (180° apart) and 4 Rb at 3.96 Å"}, "lowest_mixture_of_other_formulas": [{"formula": "RbSr2Cl5", "space_group": "P2_1/c", "share_of_atoms": 0.8, "formation_energy_eV_per_atom": -2.795, "structure_is_from": "the Materials Project"}, {"formula": "RbCl", "space_group": "Pm-3m", "share_of_atoms": 0.2, "formation_energy_eV_per_atom": -2.282, "structure_is_from": "the Materials Project"}], "energy_above_that_mixture_meV_per_atom": 96}, "structure": {"cell": {"a": 5.606}, "sites": [["Rb", "1a", 0, 0, 0], ["Sr", "1b", 0.5, 0.5, 0.5], ["Cl", "3c", 0, 0.5, 0.5]], "relaxed_in": "r²SCAN+rVV10", "before_relaxation": {"source": "a calculated one from the Materials Cloud three-dimensional crystals database, as copied in the data set Massive Atomic Diversity", "space_group": "Pm-3m", "cell": {"a": 5.592}, "sites": [["Rb", "1a", 0, 0, 0], ["Sr", "1b", 0.5, 0.5, 0.5], ["Cl", "3c", 0, 0.5, 0.5]]}}, "notes_on_the_results": {"notes": ["Through its 6 Cl, Sr shares corners with 6 Sr (Sr–Cl–Sr 180°). That count leaves out Rb.", "Another structure of this formula, one built by analogy with a form of RbSrI₃, in space group Cmcm, lies 67 meV per atom below the crystal. That structure has a formation energy of −2.663 eV per atom and 31.7 Å³ per atom, and is listed with 10 atoms in its primitive cell. On its own mesh of k-points, that structure's gap is 5.9 eV in r²SCAN+rVV10.", "The RbCl in the mixture lies 5 meV per atom below its usual form, which is in space group Fm-3m (COD 9009736).", "No moments survive from a start with parallel spins.", "The band gap is indirect, from R to Γ. The least direct gap lies at Γ."]}, "run_times": {"relaxation_and_ground_state": ["r²SCAN+rVV10 single point (5 atoms, 54 k-points, spin-polarised): 4 s on 4 vCPUs (Intel Xeon 6975P-C).", "r²SCAN+rVV10 relaxation, 2 runs (5 atoms): 5 s (256 k-points, 2 steps) and 7 s (54 k-points, 5 steps) on 4 vCPUs.", "r²SCAN+rVV10 single point with band energies, 2 runs (5 atoms, 54 k-points): 3 s (bands at 36 k-points) and 6 s (bands at 10 k-points) on 4 vCPUs.", "Together these used 1.7 vCPU-minutes."]}}